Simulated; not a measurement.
{"formula": "Rb2Ce(BO3)2", "space_group": "R-3m", "property": "electric field gradients and quadrupole couplings", "method": {"name": "r²SCAN", "program": "dft", "known_error": "In our tests on 74 crystals, 83 quadrupole couplings of various elements lay typically 10% from the measured ones, and within 25% four times in five, though small ones can be far off."}, "notes": ["The gradients are for atoms at rest. Vzz is the tensor's principal value of largest size. A coupling is the size of eQVzz/h, for the isotope's tabulated quadrupole moment Q (Stone, IAEA, INDC(NDS)-0833, 2021).", "Spin–orbit coupling is left out, which can move the gradients at and beside Ce. In our tests it moved some heavy elements' by next to nothing, and Bi's in Bi₂Se₃ by over half.", "The remaining notes are on the crystal's structure and ground state.", "The gap in r²SCAN is typically 20 to 30% too narrow, by our tests."], "values": {"sites": {"Rb": {"Vzz_1e21_V_per_m2": 4.03, "asymmetry": 0.0, "isotope": "87Rb", "quadrupole_coupling_size_MHz": 13.0, "highest_NQR_line_MHz": 6.51}, "Ce": {"Vzz_1e21_V_per_m2": 3.37, "asymmetry": 0.0}, "B": {"Vzz_1e21_V_per_m2": 2.63, "asymmetry": 0.0, "Vzz_axis": "along c", "isotope": "11B", "quadrupole_coupling_size_MHz": 2.59, "highest_NQR_line_MHz": 1.29}, "O": {"Vzz_1e21_V_per_m2": -5.68, "asymmetry": 0.74, "isotope": "17O", "quadrupole_coupling_size_MHz": 3.51, "highest_NQR_line_MHz": 0.97}}}, "structure": {"cell": {"a": 5.534, "c": 18.742}, "sites": [["Rb", "6c", 0, 0, 0.2091], ["Ce", "3a", 0, 0, 0], ["B", "6c", 0, 0, 0.4041], ["O", "18h", 0.144, 0.856, 0.5954]], "relaxed_in": "r²SCAN", "starting_structure": "a calculated one from the Alexandria database"}, "ground_state": {"method": "r²SCAN", "program": "dft", "energy_above_hull_meV_per_atom": 19, "magnetic_order": "none"}, "notes_on_the_results": {"notes": ["By Löwdin's projections, B's p orbital along the axis of Vzz holds 0.55 electrons, and the two across it 0.64 each on average. These counts move charge from anions to cations, so they compare only between sites with like neighbours, and to about 0.03 electron. In our tests an imbalance of under 0.2 electron followed the gradient poorly."]}, "run_times": {"this_property": ["r²SCAN single point with electric field gradients (11 atoms, 245 k-points): 11 s on 4 vCPUs (Intel Xeon).", "r²SCAN single point (11 atoms, 245 k-points): 22 s on 4 vCPUs (Intel Xeon).", "Together these used 2.2 vCPU-minutes."]}}